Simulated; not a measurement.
{"formula": "Mg6IrIn2", "space_group": "Immm", "property": "Mössbauer parameters", "of": {"nucleus": "193Ir"}, "method": {"name": "r²SCAN", "program": "dft", "known_error": "These runs use's own PAW data, which differ from the ground state's."}, "notes": ["Spin–orbit coupling is left out, which can move the gradients at and beside Ir and In. In our tests it moved some heavy elements' by next to nothing, and Bi's in Bi₂Se₃ by over half."], "structure": {"cell": {"a": 4.846, "b": 8.033, "c": 9.896}, "sites": [["Mg", "4g", 0, 0.1742, 0], ["Mg", "8l", 0, 0.201, 0.3501], ["Ir", "2b", 0, 0.5, 0.5], ["In", "4j", 0.5, 0, 0.2976]], "relaxed_in": "r²SCAN", "starting_structure": "a calculated one from the Alexandria database"}, "values": {"sites": {"Ir": {"isomer_shift_mm_per_s": 0.11, "quadrupole_splitting_mm_per_s": -1.03, "Vzz_1e21_V_per_m2": -6.67, "asymmetry": 0.06, "Vzz_axis": "along b"}}}, "ground_state": {"method": "r²SCAN", "program": "dft", "energy_above_hull_meV_per_atom": 109, "magnetic_order": "none"}, "notes_on_the_results": {"notes": ["The parameters are for atoms at rest. Velocities are for the γ ray of 73 keV. The splitting has the sign of eQVzz, for the ground level's tabulated quadrupole moment Q of +751 mb (Stone, IAEA, INDC(NDS)-0833, 2021).", "By Löwdin's projections in the DFT code, Ir's d orbitals hold 8.67 electrons, and dxy + dx²−y² − (dxz + dyz)/2 − dz² is +0.01, with z along the axis of Vzz. These counts move charge from anions to cations, so they compare only between sites with like neighbours, and to about 0.03 electron. A positive imbalance makes Vzz more positive, but uneven p orbitals, which aren't counted, often outweigh it.", "The isomer shift is against Ir metal, from the density at the nucleus by a straight line that is fitted to the measured shifts of 7 sites. So few sites make the known error itself unsure, and five of them are complex ions, which we calculated in salts of our own choice.", "The remaining notes are on the crystal's structure and ground state.", "The crystal lies 109 meV per atom above another structure of this formula, one built by analogy with a form of Mg₆RhIn₂, in space group P-62m."]}, "run_times": {"this_property": ["r²SCAN single point with electric field gradients (9 atoms, 2,304 k-points): 74 s on 4 vCPUs (Intel Xeon).", "r²SCAN single point with electric field gradients on a coarser k-mesh as a check (9 atoms, 1,215 k-points): 2.2 min on 4 vCPUs (Intel Xeon).", "r²SCAN single point (9 atoms, 540 k-points): 14 s on 4 vCPUs (AMD EPYC).", "Together these used 15 vCPU-minutes."]}}